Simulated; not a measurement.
{"formula": "PuAl3", "space_group": "R-3m", "property": "electric field gradients and quadrupole couplings", "method": {"name": "r²SCAN", "program": "dft", "known_error": "In our tests on 74 crystals, none a known magnet or with a U, 83 quadrupole couplings lay typically 10% from the measured ones, but small ones can be far off, and in four salts with nearly degenerate d orbitals Fe's Mössbauer splittings were mostly 1.6 to 3 times too large."}, "notes": ["The gradients are for atoms at rest. Vzz is the tensor's principal value of largest size. A coupling is the size of eQVzz/h, for the isotope's tabulated quadrupole moment Q (Stone, IAEA, INDC(NDS)-0833, 2021). A site's number counts its element's sites in the structure's order.", "Spin–orbit coupling is left out, which can move the gradients at and beside Pu. In our tests it moved some heavy elements' by next to nothing, and Bi's in Bi₂Se₃ by over half.", "The remaining notes are on the crystal's structure and ground state.", "A partly filled 5f shell has several states in r²SCAN, and a calculation can end in one that is up to 0.1 eV per atom above the lowest, with another gap and another ranking of the magnetic orders. In our tests, r²SCAN's volumes for metals with moments on plutonium ran from 6% too small to 10% too large.", "The ground state's moments on plutonium are the spins alone, without the orbital moments that spin–orbit coupling brings. The real moments on plutonium, and their order, may be quite different, and in many such metals they vanish.", "DFT can miss strong correlation in the 5f bands of plutonium, so the real states at the Fermi level may be quite different.", "r²SCAN can give a metal moments that are too large, or that the real one lacks, and can choose the wrong order."], "caution": "Some of these results are doubtful; see the notes after them.", "structure": {"cell": {"a": 6.128, "c": 21.294}, "sites": [["Pu", "3a", 0, 0, 0], ["Pu", "6c", 0, 0, 0.2192], ["Al", "9e", 0.5, 0, 0], ["Al", "18h", 0.1522, 0.8478, 0.556]], "relaxed_in": "r²SCAN", "starting_structure": "a calculated one from the Materials Project"}, "values": {"sites": {"Pu1": {"Vzz_1e21_V_per_m2": null}, "Pu2": {"Vzz_1e21_V_per_m2": null}, "Al1": {"Vzz_1e21_V_per_m2": 2.12, "asymmetry": 0.23, "isotope": "27Al", "quadrupole_coupling_size_MHz": 7.53, "highest_NQR_line_MHz": 2.24}, "Al2": {"Vzz_1e21_V_per_m2": -1.07, "asymmetry": 0.41, "Vzz_axis": "at right angles to c (towards a neighbouring Pu)", "isotope": "27Al", "quadrupole_coupling_size_MHz": 3.78, "highest_NQR_line_MHz": 1.1}}}, "ground_state": {"method": "r²SCAN", "program": "dft", "energy_above_hull_meV_per_atom": 4, "magnetic_order": "antiferromagnetic"}, "notes_on_the_results": {"notes": ["In 10²¹ V/m², Vzz comes out as +24.3 (asymmetry 0.12) at Pu1 and +16.8 (asymmetry 0.26) at Pu2. That isn't given as a value, since the f shell may be partly filled, and this calculation can't be relied on for which of its orbitals are filled.", "By Löwdin's projections, Al1's p orbital along the axis of Vzz holds 0.56 electrons, and the two across it 0.67 each on average; Al2's p orbital along the axis of Vzz holds 0.67 electrons, and the two across it 0.63 each on average. These counts move charge from anions to cations, so they compare only between sites with like neighbours, and to about 0.03 electron. In our tests an imbalance of under 0.2 electron followed the gradient poorly.", "The gradients are those of the magnetic state, whose order, uneven filling of the orbitals or slight distortion can give a site a gradient or an asymmetry that the structure's symmetry forbids. Where it makes a site's atoms differ, the largest is given. Vzz runs from +2.04 to +2.12 at Al1. An NQR line leaves out the hyperfine field of that order, which would split it.", "The remaining notes are on the crystal's structure and ground state.", "In its magnetic order, a distortion strains the crystal by up to 0.9% and shifts atoms by up to 0.04 Å, which is averaged out in the structure that is given."]}, "run_times": {"this_property": ["r²SCAN single point with electric field gradients, 2 runs (24 atoms, spin-polarised): 2.8 min (200 k-points) and 6.1 min (420 k-points) on 16 vCPUs (AMD EPYC).", "r²SCAN single point (24 atoms, 200 k-points, spin-polarised): 3.5 min on 16 vCPUs (AMD EPYC).", "Together these used 3.3 vCPU-hours."]}}